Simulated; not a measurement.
{"material": "amorphous SiO₂/largely crystalline HfO₂ with an oxide layer of Sm, at 3.6×10¹⁴ cations/cm²", "family": "thinner and thicker dipole layers between amorphous silica and largely crystalline hafnia", "design": {"dopant": "Sm", "codopant": null, "share": 50, "cations": 4}, "added_cations_1e14_per_cm2": {"Sm": 3.63}, "method": "Learned potentials made this structure. NEP89 quenched the two films, and PET-MAD relaxed them, and then, with every mass set to 25 u, melted the middle of the stack at 5000 K, held it at 3200 K for 4.5 ps, cooled it to 1400 K in 9 ps and then to 100 K, and relaxed it. r²SCAN in our DFT code at 500 eV (PAW, Γ point, dipole correction) then relaxed it for up to 12 steps, towards 0.12 eV/Å. Atoms tagged 0 stayed where the potentials put them, and those tagged 2 moved as one body. The undoped stacks' and crystalline oxides' values were calculated beforehand in our DFT code, with the same PAW files. A threshold shift is the vacuum step of a blank, which is the same stack with a layer of HfO₂, less this stack's. The learned potential is poor for open 4f shells, so it melted Y in place of Sm, and only the DFT relaxation tells the two apart. There Sm is trivalent, with its 4f electrons held in the core, so their levels are left out of the gap. The blank's layer has as many cations as this one. What HSE06 adds to the blank is taken from a blank with eight. No cell was tested for whether bonds still join the silica to the hafnia.", "check_against_measurements": "At this dose the method failed its check. With La, Al and Y, mean shifts from the blank were 0.165 V off, where predicting no shift gives 0.166, though the three came out in the measured order. From the stack with no layer, which wasn't the check's zero, they were 0.05 V off. The measured values were interpolated or scaled from other doses, and the other elements and quantities are unchecked at this one. No measured shift was compared for Sm.", "limits": "There is no silicon channel, gate metal or fixed charge, and the layer was put at the interface by hand. The potentials have no explicit long-range electrostatics. PET-MAD's energies favour large dipoles more than r²SCAN's do, so it probably exaggerates differences between layers. The slab's free faces can set its gap. The melt's height is fixed by an assumed volume for each oxide, which the added thickness mostly repeats.", "note": "This is one small glass. Its step scatters from glass to glass by 0.6 to 1.2 V, depending on the layer, so only the mean of many is a prediction. A state's shares are as our DFT code divides it among the atoms, and another division would give other shares.", "caution": "Some of these results are doubtful; see the notes after them.", "zero_of_the_shifts": "The blank only adds HfO₂ to HfO₂, which should shift nothing, yet its vacuum step lies 0.21 ± 0.05 V from that of the stack with no layer, for an unknown cause. So the zero of these shifts is unsure by about that much, and those from the blank were mostly more negative than the measured ones.", "threshold_shift_of_all_cells_V": {"mean": -0.344, "standard_error": 0.074, "cells": 128, "mean_from_the_stack_with_no_layer": -0.13}, "r2SCAN": {"vacuum_step_hafnia_less_silica_eV": -2.07, "slab_gap_eV": 3.821, "highest_filled_state_shares": {"Si": 0.04, "O": 0.96, "Hf": 0.0, "Sm": 0.01}, "lowest_empty_state_shares": {"Si": 0.0, "O": 0.39, "Hf": 0.61, "Sm": 0.0}, "threshold_shift_V": 0.626, "largest_force_left_eV_per_angstrom": 0.092, "dopants": {"Sm": {"effective_coordination_number": 5.18, "oxygen_bond_angstrom": 2.313, "share_of_its_oxygens_on_Si": 0.57, "share_of_its_oxygens_on_Hf": 0.52}}, "Si_O_Si_bridges": 42, "oxygens_on_one_Si": 12, "O_O_bonds": 0}, "structure_from_the_learned_potentials": {"cell_angstrom": [10.5, 10.5, 28.0], "elements": "Si O O O O O O Si O Si O O Si O Si Si O O O O O O O Si O Si Si Si O Si O O Si O Si O O O Si Si O O O O O O Si Si O O O O O O Si Si O O O O O Si Si O O O O Si O Si O Si Hf O O Hf O O Hf Hf Hf O O Hf O O Hf O O O O O O Hf Hf O O Hf O O O O O O O O Hf O O Hf O O Hf Hf O O Hf O O O O O O Hf O Hf O O O Hf O O O Hf Hf Hf Hf O O O O O Hf Hf O Sm Sm Sm O O O Sm O O", "tags": "1110101010101110100110010101011000111110100101100001110011010011010000012111122211122211212122121112111211122212212212112221211112122121212122221111111111", "positions_angstrom": [[7.342, 3.697, 11.86], [2.251, 10.357, 10.962], [1.704, 6.274, 13.804], [4.388, 4.452, 6.191], [2.589, 8.006, 12.051], [7.135, 4.186, 6.124], [0.224, 1.702, 12.274], [8.097, 5.47, 6.5], [6.89, 2.302, 12.557], [2.338, 1.19, 5.936], [6.434, 1.225, 9.908], [5.652, 2.505, 7.568], [5.219, 7.934, 9.705], [7.473, 6.389, 10.223], [1.555, 4.65, 13.876], [0.326, 8.301, 8.56], [9.072, 6.399, 13.465], [5.387, 7.601, 8.169], [7.51, 8.94, 7.102], [6.396, 8.976, 10.206], [4.071, 5.936, 12.891], [2.685, 3.723, 7.903], [7.8, 0.941, 7.693], [1.384, 2.589, 11.659], [9.202, 10.196, 5.547], [6.358, 10.474, 10.914], [0.176, 9.542, 5.878], [3.006, 7.08, 13.315], [9.549, 5.746, 5.799], [3.454, 0.93, 10.89], [0.073, 4.394, 14.482], [5.148, 8.707, 5.907], [6.307, 1.23, 8.34], [0.181, 9.492, 7.492], [2.548, 8.797, 10.652], [6.179, 7.528, 12.773], [9.616, 8.394, 9.61], [4.946, 6.634, 10.608], [7.375, 5.11, 9.269], [5.132, 10.328, 6.163], [2.664, 4.04, 14.894], [1.743, 5.409, 5.963], [5.978, 4.854, 8.405], [1.536, 4.056, 12.354], [0.517, 6.892, 7.77], [3.583, 1.659, 9.458], [5.462, 6.23, 12.103], [0.481, 6.482, 6.196], [0.49, 7.967, 5.41], [2.345, 2.781, 5.478], [3.814, 0.568, 5.618], [3.973, 8.912, 9.922], [1.625, 8.234, 9.513], [7.559, 3.784, 10.244], [2.765, 4.144, 6.333], [6.256, 7.944, 6.838], [6.241, 4.827, 12.275], [7.565, 7.824, 15.095], [8.501, 5.274, 8.075], [4.859, 0.352, 11.592], [6.557, 0.323, 5.5], [7.849, 10.387, 6.431], [9.063, 7.796, 14.364], [8.101, 4.39, 15.095], [1.267, 0.123, 5.306], [1.326, 2.631, 9.976], [5.297, 0.058, 7.789], [2.272, 2.344, 8.649], [1.971, 1.234, 7.519], [5.749, 4.013, 7.014], [7.004, 6.656, 6.22], [9.114, 4.814, 13.923], [9.922, 2.325, 22.259], [5.224, 8.712, 16.534], [6.72, 4.064, 18.905], [0.548, 6.035, 18.531], [7.688, 9.394, 17.256], [3.524, 4.074, 22.686], [2.082, 7.572, 21.164], [4.673, 5.822, 22.252], [2.706, 4.127, 16.904], [3.815, 1.076, 15.308], [1.891, 0.649, 19.076], [9.92, 5.824, 22.267], [5.922, 5.823, 20.667], [5.964, 0.572, 22.633], [0.506, 2.19, 18.56], [1.504, 4.092, 18.876], [8.772, 7.575, 22.694], [7.701, 10.28, 11.716], [8.776, 0.581, 22.694], [2.145, 9.496, 17.038], [8.773, 4.073, 22.689], [4.671, 9.319, 22.257], [0.828, 9.338, 18.562], [0.672, 9.317, 20.682], [6.837, 2.289, 16.896], [7.933, 4.139, 17.043], [1.665, 5.891, 16.912], [0.715, 4.076, 22.632], [4.205, 5.428, 17.36], [3.999, 2.751, 17.762], [9.254, 2.737, 17.776], [3.2, 9.321, 20.87], [7.177, 7.527, 19.015], [10.022, 0.344, 18.187], [5.751, 8.583, 14.59], [8.451, 2.325, 20.87], [0.716, 0.574, 22.632], [7.337, 7.574, 21.16], [7.097, 0.628, 19.044], [3.524, 7.572, 22.684], [9.923, 9.323, 22.269], [5.695, 6.008, 18.584], [8.45, 9.326, 20.883], [3.196, 5.822, 20.868], [8.37, 0.823, 17.089], [0.679, 2.323, 20.676], [4.678, 0.349, 18.281], [4.622, 7.7, 18.75], [0.67, 5.827, 20.68], [3.203, 2.321, 20.875], [5.965, 4.079, 22.632], [5.728, 2.157, 18.573], [3.525, 0.57, 22.688], [5.959, 9.255, 18.428], [9.294, 8.948, 13.271], [6.094, 10.378, 14.075], [8.936, 0.894, 15.287], [7.338, 0.575, 21.166], [1.902, 7.57, 19.031], [8.449, 5.825, 20.879], [5.964, 7.569, 22.628], [8.394, 7.45, 17.125], [7.335, 4.075, 21.16], [3.114, 0.836, 17.052], [4.671, 2.322, 22.264], [9.314, 5.485, 17.706], [5.925, 2.329, 20.682], [6.912, 5.96, 16.995], [0.714, 7.574, 22.642], [5.925, 9.318, 20.675], [2.086, 4.072, 21.159], [2.087, 0.571, 21.161], [2.982, 2.021, 12.017], [4.974, 1.604, 13.637], [8.935, 0.837, 13.175], [3.286, 7.562, 16.939], [9.898, 7.675, 15.733], [9.954, 7.859, 18.414], [3.71, 7.91, 14.531], [8.359, 8.075, 11.24], [8.788, 4.005, 12.56], [1.608, 2.265, 16.916]]}, "structure_after_r2SCAN": {"cell_angstrom": [10.5, 10.5, 28.0], "elements": "Si O O O O O O Si O Si O O Si O Si Si O O O O O O O Si O Si Si Si O Si O O Si O Si O O O Si Si O O O O O O Si Si O O O O O O Si Si O O O O O Si Si O O O O Si O Si O Si Hf O O Hf O O Hf Hf Hf O O Hf O O Hf O O O O O O Hf Hf O O Hf O O O O O O O O Hf O O Hf O O Hf Hf O O Hf O O O O O O Hf O Hf O O O Hf O O O Hf Hf Hf Hf O O O O O Hf Hf O Sm Sm Sm O O O Sm O O", "tags": "1110101010101110100110010101011000111110100101100001110011010011010000012111122211122211212122121112111211122212212212112221211112122121212122221111111111", "positions_angstrom": [[7.308, 3.869, 11.843], [2.225, 10.468, 10.92], [1.575, 6.51, 13.736], [4.388, 4.452, 6.191], [2.549, 8.143, 11.976], [7.135, 4.186, 6.124], [0.247, 1.939, 12.28], [8.097, 5.47, 6.5], [6.994, 2.464, 12.574], [2.338, 1.19, 5.936], [6.454, 1.236, 9.91], [5.652, 2.505, 7.568], [5.202, 7.997, 9.688], [7.411, 6.42, 10.212], [1.464, 4.88, 13.814], [0.326, 8.301, 8.56], [9.077, 6.738, 13.537], [5.387, 7.601, 8.169], [7.51, 8.94, 7.102], [6.379, 9.018, 10.219], [3.953, 6.064, 12.903], [2.685, 3.723, 7.903], [7.8, 0.941, 7.693], [1.406, 2.777, 11.625], [9.202, 10.196, 5.547], [6.313, 10.51, 10.936], [0.176, 9.542, 5.878], [2.919, 7.256, 13.261], [9.549, 5.746, 5.799], [3.439, 1.024, 10.882], [-0.021, 4.608, 14.404], [5.148, 8.707, 5.907], [6.307, 1.23, 8.34], [0.181, 9.492, 7.492], [2.548, 8.92, 10.578], [6.105, 7.565, 12.816], [9.638, 8.38, 9.624], [4.872, 6.728, 10.616], [7.363, 5.144, 9.254], [5.132, 10.328, 6.163], [2.553, 4.356, 14.893], [1.743, 5.409, 5.963], [5.978, 4.854, 8.405], [1.56, 4.253, 12.309], [0.517, 6.892, 7.77], [3.6, 1.711, 9.442], [5.35, 6.308, 12.11], [0.481, 6.482, 6.196], [0.49, 7.967, 5.41], [2.345, 2.781, 5.478], [3.814, 0.568, 5.618], [3.981, 9.023, 9.873], [1.661, 8.309, 9.444], [7.548, 3.833, 10.24], [2.765, 4.144, 6.333], [6.256, 7.944, 6.838], [6.049, 4.848, 12.227], [7.551, 8.232, 15.061], [8.501, 5.274, 8.075], [4.825, 0.446, 11.587], [6.557, 0.323, 5.5], [7.849, 10.387, 6.431], [9.096, 8.14, 14.436], [7.987, 4.774, 15.07], [1.267, 0.123, 5.306], [1.337, 2.717, 9.957], [5.297, 0.058, 7.789], [2.272, 2.344, 8.649], [1.971, 1.234, 7.519], [5.749, 4.013, 7.014], [7.004, 6.656, 6.22], [9.034, 5.136, 13.912], [9.637, 2.794, 22.209], [5.113, 9.008, 16.462], [6.463, 4.52, 18.866], [0.3, 6.487, 18.486], [7.474, 9.84, 17.25], [3.239, 4.543, 22.636], [1.797, 8.041, 21.114], [4.388, 6.291, 22.202], [2.46, 4.544, 16.888], [3.642, 1.455, 15.299], [1.635, 1.104, 19.033], [9.636, 6.293, 22.217], [5.637, 6.292, 20.617], [5.679, 1.041, 22.583], [0.252, 2.645, 18.517], [1.254, 4.542, 18.858], [8.488, 8.044, 22.644], [7.596, 10.308, 11.827], [8.491, 1.05, 22.644], [1.853, 9.975, 16.974], [8.489, 4.542, 22.639], [4.386, 9.788, 22.207], [0.56, 9.795, 18.514], [0.387, 9.786, 20.632], [6.578, 2.751, 16.842], [7.69, 4.588, 17.011], [1.395, 6.27, 16.859], [0.43, 4.545, 22.582], [3.96, 5.831, 17.354], [3.724, 3.164, 17.758], [8.998, 3.195, 17.756], [2.915, 9.79, 20.82], [6.926, 7.97, 18.97], [9.763, 0.807, 18.178], [5.662, 8.787, 14.539], [8.166, 2.794, 20.82], [0.431, 1.043, 22.582], [7.052, 8.043, 21.11], [6.824, 1.093, 19.003], [3.239, 8.041, 22.634], [9.638, 9.792, 22.219], [5.445, 6.462, 18.527], [8.166, 9.795, 20.833], [2.911, 6.292, 20.818], [8.117, 1.277, 17.085], [0.394, 2.792, 20.626], [4.444, 0.774, 18.175], [4.371, 8.155, 18.703], [0.385, 6.296, 20.63], [2.918, 2.79, 20.825], [5.68, 4.548, 22.582], [5.469, 2.607, 18.52], [3.24, 1.039, 22.638], [5.71, 9.692, 18.362], [9.428, 9.24, 13.337], [5.9, 10.587, 14.056], [8.758, 1.272, 15.325], [7.054, 1.044, 21.116], [1.644, 8.029, 18.97], [8.164, 6.294, 20.829], [5.679, 8.038, 22.578], [8.168, 7.897, 17.13], [7.05, 4.544, 21.11], [2.85, 1.283, 17.003], [4.386, 2.791, 22.214], [9.049, 5.929, 17.713], [5.64, 2.798, 20.632], [6.667, 6.404, 16.927], [0.43, 8.044, 22.592], [5.64, 9.787, 20.625], [1.801, 4.541, 21.109], [1.803, 1.04, 21.111], [2.978, 2.16, 11.977], [4.897, 1.946, 13.609], [8.931, 1.049, 13.172], [3.015, 7.996, 16.819], [9.832, 8.049, 15.857], [9.69, 8.306, 18.449], [3.613, 8.139, 14.439], [8.38, 8.102, 11.327], [8.683, 4.435, 12.505], [1.338, 2.713, 16.868]]}, "notes_on_the_results": {"known_limit": "Where our DFT code holds a lanthanide's 4f shell in the core, it uses pslibrary's PAW files with an added f projector. That projector was set by agreement with VASP, so a repeat in VASP isn't wholly independent. "}, "run_times": ["melt and quench of 2 cells with the learned potential PET-MAD, 64 runs (154 atoms): 2,962 to 6,970 s each on 4 vCPUs (AMD EPYC).", "r²SCAN relaxation in our DFT code, 128 runs (154 atoms): 125 to 928 s each on 16 vCPUs (AMD EPYC, Intel Xeon).", "HSE06 single point in our DFT code, 4 runs (154 atoms): 391 to 704 s each on 16 vCPUs (AMD EPYC, Intel Xeon)."]}